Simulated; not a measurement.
{"formula": "NbCo2", "space_group": "Fd-3m", "property": "surface energy and work function", "of": {"face": "(1 1 0)", "termination": "half a plane of Co, with NbCo at 1.20 Å beneath it as cut"}, "method": {"name": "r²SCAN on a slab", "program": "dft", "known_error": "In our r²SCAN tests on four faces of Fe and Ni, work functions were 0.25 to 1.0 eV too low, and Fe's mean surface energy matched measurement; other magnets' are untested."}, "notes": ["The slab was started in the crystal's magnetic order, and no other was tried at the face.", "The surface stress is rough: in our test on one face of a metal, it went from 0.8 to 1.9 N/m with the mesh and the thickness.", "The moments are sizes, for each element's outermost atoms, however deep those lie. Each is within a sphere whose radius is about 0.4 of its atom's shortest bond, so a change in that bond at the face changes the value by that alone.", "The cut leaves half of one plane on each side, and a face that ends in a whole plane can have very different values.", "The cut breaks 43.1 Nb–Co (2.81 Å), 18.5 Co–Co (2.40 Å) and 6.2 Nb–Nb (2.93 Å) bonds per nm², for the two new faces together.", "The slab is bare and stoichiometric. A learned potential (PET-OMat) chose its cut and starting positions, from which r²SCAN relaxed it. A reconstruction may have been missed, and no other thickness was tried.", "The remaining notes are on the crystal's structure and ground state.", "r²SCAN puts the magnetic metals Cr, Fe and Co too low in energy beside many of their compounds, so one that has been made can seem unstable, most of all where that element is among its competing phases.", "r²SCAN can give a metal moments that are too large, or that the real one lacks, and can choose the wrong order."], "values": {"surface_energy_J_per_m2": 2.82, "work_function_eV": 4.29, "tensile_surface_stress_averaged_over_directions_N_per_m": 1.9, "outer_atoms_move_out_from_slab_middle_A": {"Co": -0.15}, "moment_within_spheres_of_topmost_atoms_μB": {"Co": 2.02}, "their_moment_within_spheres_in_the_crystal_μB": {"Co": 1.6}}, "structure": {"origin_choice": 2, "cell": {"a": 6.777}, "sites": [["Nb", "8a", 0.125, 0.125, 0.125], ["Co", "16d", 0.5, 0.5, 0.5]], "relaxed_in": "r²SCAN", "starting_structure": "a measured one from the Crystallography Open Database", "slab": {"atoms": 30, "thickness_A": 12.0, "surface_cell": {"a": 4.79, "b": 6.78, "gamma": 90.0}}}, "ground_state": {"method": "r²SCAN", "program": "dft", "energy_above_hull_meV_per_atom": 15, "magnetic_order": "ferromagnetic"}, "notes_on_the_results": {"notes": ["Another cut of this face gives 2.78 J/m², as the mean of its two sides.", "Another cut of this face gives 2.79 J/m², as the mean of its two sides."]}, "run_times": {"this_property": ["The learned potential PET-OMat, first guess at the structure, which DFT may not use (6 atoms): 11 s on 4 vCPUs (AMD EPYC).", "The learned potential PET-OMat, screening and relaxations of candidate slabs, 3 runs (at most 96 atoms): from 39 s (1 face) to 1.9 min (7 faces) on 16 vCPUs (AMD EPYC), summing to 3.2 min.", "r²SCAN relaxation in a fixed cell, 4 runs (spin-polarised, cell with vacuum): from 91 s (18 atoms, 64 k-points, 5 steps) to 2.5 h (60 atoms, 24 k-points, 13 steps) on 16 vCPUs (AMD EPYC), summing to 2.9 h.", "r²SCAN relaxation in a fixed cell (30 atoms, 48 k-points, spin-polarised, cell with vacuum, 16 steps): 92 min on 32 vCPUs (Intel Xeon).", "r²SCAN single point, 6 runs (spin-polarised): from 62 s (18 atoms, 144 k-points, cell with vacuum) to 25 min (30 atoms, 96 k-points, cell with vacuum) on 16 vCPUs (AMD EPYC), summing to 54 min.", "r²SCAN single point, 2 runs (6 atoms, spin-polarised): 7.4 min (2,448 k-points) and 8.8 min (2,880 k-points) on 4 vCPUs (AMD EPYC).", "r²SCAN single point (60 atoms, 48 k-points, spin-polarised, cell with vacuum): 46 min on 32 vCPUs (AMD EPYC).", "r²SCAN relaxation in a fixed cell, with its SCF unconverged (48 atoms, 36 k-points, spin-polarised, cell with vacuum, 3 steps): 1.7 h on 16 vCPUs (AMD EPYC).", "r²SCAN relaxation in a fixed cell, unfinished (48 atoms, 36 k-points, spin-polarised, cell with vacuum): 5.0 h on 32 vCPUs (AMD EPYC).", "Together these used 323 vCPU-hours.", "These runs were for 6 cuts of its faces together."]}}